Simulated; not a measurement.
{"formula": "GaTe", "space_group": "C2/m", "property": "relaxed structure and ground state", "method": {"name": "r²SCAN", "program": "VASP 6.6.1", "in_general": "The crystal is relaxed with density functional theory in VASP, a plane-wave PAW code, using r²SCAN, a meta-GGA functional, with spin. DFT starts from a learned potential's guess (PET-MAD or PET-OMat) where that lies near the starting structure, and from the starting structure too where the guess goes far. A few collinear magnetic orders are tried wherever a moment survives, and the relaxation keeps the starting symmetry unless such an order lowers it. All this is at 0 K, for perfectly ordered crystals, without zero-point energy, spin–orbit coupling, a Hubbard U or long-range dispersion forces. VASP gives the energies, forces and stresses, and our own optimiser moves the atoms and the cell, with the stress corrected for the finite cutoff.", "caveats": ["Spin–orbit coupling, which is left out, may narrow this gap. In our tests on 257 tellurides, pooled over methods from PBE and r²SCAN to hybrids and G₀W₀, it took 0.2 eV off the gap in the median, and up to 0.6."]}, "structure": {"cell": {"a": 18.251, "b": 4.101, "c": 10.832, "beta": 107.55}, "sites": [["Ga", "4i", 0.0622, 0, 0.0832], ["Ga", "4i", 0.263, 0, 0.6959], ["Ga", "4i", 0.361, 0, 0.5862], ["Te", "4i", 0.0438, 0, 0.3212], ["Te", "4i", 0.3346, 0, 0.3312], ["Te", "4i", 0.3486, 0, 0.9437]], "relaxed_in": "r²SCAN", "starting_structure": "a measured one from the Crystallography Open Database", "before_relaxation": {"space_group": "C2/m", "cell": {"a": 17.404, "b": 4.077, "c": 10.458, "beta": 104.44}, "sites": [["Ga", "4i", 0.0632, 0, 0.0827], ["Ga", "4i", 0.2589, 0, 0.6994], ["Ga", "4i", 0.3626, 0, 0.5809], ["Te", "4i", 0.0403, 0, 0.3274], ["Te", "4i", 0.3417, 0, 0.3223], ["Te", "4i", 0.3434, 0, 0.9487]]}}, "values": {"volume_Å3_per_atom": 32.21, "density_g_per_cm3": 5.09, "formation_energy_eV_per_atom": -0.443, "cohesive_energy_eV_per_atom": 2.99, "band_gap_eV": 1.49, "least_direct_gap_eV": 1.5, "magnetic_order": "none"}, "measured": ["Measured at an unlisted temperature: a = 17.404 Å, b = 4.077 Å, c = 10.458 Å and β = 104.44° (Julien-Pouzol et al., Acta Crystallographica B 35, 2848, 1979; COD 2107252). The relaxed volume is 7.6% larger. In the measured cell, the relaxed fractional coordinates put every atom within 0.18 Å of its measured place."], "notes_on_the_results": {"notes": ["Relaxed GaTe: space group C2/m, 12 atoms in the primitive cell, 32.21 Å³ per atom, 5.09 g/cm³", "Neighbours: Ga1 has 1 Ga at 2.44 Å and 3 Te (2 at 2.69 and 1 at 2.70 Å) [GaTe₃, with angles of 99 and 111°]. Ga2 has 1 Ga at 2.43 Å and 3 Te at 2.67 Å [GaTe₃, with angles of 100 and 106°]. Ga3 has 1 Ga at 2.43 Å and 3 Te (1 at 2.66 and 2 at 2.68 Å) [GaTe₃, with angles of 100 and 106°]. Te1 has 3 Ga (2 at 2.68 and 1 at 2.70 Å). Te2 has 3 Ga (1 at 2.66 and 2 at 2.67 Å). Te3 has 3 Ga (1 at 2.67 and 2 at 2.69 Å).", "The strongest bonds, judged by their lengths, form layers, and the shortest contact between those is Te–Te at 4.28 Å.", "DFT ends in this structure both from the starting structure and from a learned potential's guess.", "Formation energy: −0.443 eV per atom, from α-Ga (space group Cmce) and trigonal Te (space group P3_121).", "Cohesive energy: 2.99 eV per atom, from free atoms. The elements' own are Ga 2.84, Te 2.27. These all leave out spin–orbit coupling, which usually lowers a free atom's energy more than a bound one's, and so would probably lower the crystal's cohesive energy by up to about 0.17 eV per atom.", "Magnetism: no moments survive from a start with parallel spins.", "Band gap (r²SCAN): 1.49 eV, indirect, from the zone-boundary point k = (1, 0, −0.5) to a point near k = (0.96, 0, −0.28). At their nearest, the two edges' k-points lie 0.13 Å⁻¹ apart. The least direct gap is 1.50 eV, at a point near k = (1.03, 0, −0.38). Spin–orbit coupling, which is left out, may narrow this gap. In our tests on 257 tellurides, pooled over methods from PBE and r²SCAN to hybrids and G₀W₀, it took 0.2 eV off the gap in the median, and up to 0.6. Here k is in the reciprocal axes of the conventional cell."]}, "run_times": {"this_calculation": ["VASP, r²SCAN single point, 2 runs (12 atoms, 15 k-points, spin-polarised, light settings): 7.7 to 8.9 min each on 4 vCPUs (AMD EPYC).", "The learned potential PET-OMat, finite-difference Hessian to precondition DFT's relaxation, 4 runs (12 atoms): 9 to 11 s each on 4 vCPUs (AMD EPYC), summing to 41 s.", "VASP, r²SCAN relaxation, 4 runs (12 atoms): from 3.7 min (10 k-points, 5 steps) to 20 min (10 k-points, 14 steps) on 16 vCPUs (AMD EPYC), summing to 46 min.", "VASP, r²SCAN single point with band energies (12 atoms, 24 k-points, bands at 120 k-points): 8.3 min on 16 vCPUs (AMD EPYC).", "Together these used 16 vCPU-hours."]}}